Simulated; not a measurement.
{"formula": "Sc4AsTe4", "space_group": "C2/m", "property": "surface energy and work function", "of": {"face": "(1 0 1)", "termination": "ScTe2 (out of Sc4AsTe4), with Sc3AsTe2 (out of Sc4AsTe4) at 2.84 Å and Sc4AsTe4 at 5.69 Å beneath it as cut"}, "method": {"name": "r²SCAN+rVV10 on a slab", "program": "dft", "known_error": "In our r²SCAN tests, work functions were 0.2 eV too low on average and up to 0.7 (37 faces of 16 crystals), and five elements' mean surface energies within 21% of measurement; compounds' are untested."}, "notes": ["The surface stress is rough: in our test on one face of a metal, it went from 0.8 to 1.9 N/m with the mesh and the thickness.", "The cut isn't flat, but goes round some atoms.", "The cut breaks 12.1 Sc–Te (2.93 to 2.98 Å) bonds per nm², for the two new faces together.", "The slab is bare and stoichiometric. A learned potential (PET-OMat) chose its cut and starting positions, from which r²SCAN+rVV10 relaxed it. A reconstruction may have been missed, and no other thickness was tried.", "The values leave out spin–orbit coupling."], "values": {"surface_energy_J_per_m2": 0.7, "work_function_eV": 4.54, "tensile_surface_stress_averaged_over_directions_N_per_m": 0.0, "outer_atoms_move_out_from_slab_middle_A": {"Sc": -0.22, "Te": {"least": -0.38, "greatest": 0.1}}}, "structure": {"cell": {"a": 13.505, "b": 4.038, "c": 9.969, "beta": 120.14}, "sites": [["Sc", "4i", 0.1919, 0, 0.2908], ["Sc", "4i", 0.4101, 0, 0.0918], ["As", "2a", 0, 0, 0], ["Te", "4i", 0.1945, 0, 0.7977], ["Te", "4i", 0.4009, 0, 0.5962]], "relaxed_in": "r²SCAN+rVV10", "starting_structure": "a guess, made by putting other elements into another crystal's structure, and relaxing or resizing it with learned potentials", "slab": {"atoms": 36, "thickness_A": 11.4, "surface_cell": {"a": 4.04, "b": 20.42, "gamma": 90.0}}}, "ground_state": {"method": "r²SCAN+rVV10", "program": "dft", "energy_above_hull_meV_per_atom": 11, "magnetic_order": "none"}, "notes_on_the_results": {"notes": ["Another cut of this face gives 0.6 J/m²."]}, "run_times": {"this_property": ["The learned potential PET-OMat, first guess at the structure, which DFT may not use (9 atoms): 9 s on 4 vCPUs (AMD EPYC).", "The learned potential PET-OMat, screening and relaxations of candidate slabs, 3 runs (at most 112 atoms): from 28 s (1 face) to 2.0 min (18 faces) on 16 vCPUs, summing to 3.0 min.", "r²SCAN+rVV10 relaxation in a fixed cell, 4 runs (cell with vacuum): from 31 s (18 atoms, 81 k-points, 4 steps) to 95 s (36 atoms, 16 k-points, 4 steps) on 16 vCPUs, summing to 3.6 min.", "r²SCAN+rVV10 single point, 7 runs: from 20 s (9 atoms, 828 k-points) to 78 s (9 atoms, 966 k-points) on 16 vCPUs, summing to 4.6 min.", "Together these used 3.0 vCPU-hours.", "These runs were for 4 cuts of its faces together."]}}